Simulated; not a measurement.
{"formula": "BaSrIrO4", "space_group": "I4mm", "property": "plasma frequency and Fermi velocity", "method": {"name": "r²SCAN", "program": "The DFT code and BoltzTraP2 26.3.1", "known_error": "In our tests on 28 metals, its plasma frequencies missed the measured ones by 13% in the median and were mostly too high, most of all in the magnets Fe and FeSn, at 1.7 and 2.6 times the measured."}, "notes": ["BoltzTraP2 interpolated the bands from 525 irreducible k-points. The sums over the Fermi surface are at 300 K, without spin–orbit coupling. The plasma frequency is Drude's, unscreened. All electrons are taken to have one mean free path λ, which isn't calculated. Correlations that make electrons heavier are left out.", "These are the figures of the magnetic order that is given, and can change much with that order.", "The remaining notes are on the crystal's structure and ground state.", "Without a U, r²SCAN can turn an insulating oxide or halide with moments into a metal.", "The magnetic orders were compared without spin–orbit coupling, which is strong on Ir, and can change which is lowest.", "r²SCAN can give a metal moments that are too large, or that the real one lacks, and can choose the wrong order."], "caution": "The crystal's structure or ground state is in some doubt; see the notes after the results.", "structure": {"cell": {"a": 3.958, "c": 13.037}, "sites": [["Ba", "2a", 0, 0, 0], ["Sr", "2a", 0, 0, 0.2919], ["Ir", "2a", 0, 0, 0.6477], ["O", "2a", 0, 0, 0.4871], ["O", "2a", 0, 0, 0.8048], ["O", "4b", 0, 0.5, 0.1576]], "relaxed_in": "r²SCAN", "starting_structure": "a calculated one from the Alexandria database"}, "values": {"plasma_frequency_eV": 2.51, "rms_fermi_velocity_1e5_m_per_s": 3.38, "resistivity_times_mean_free_path_1e-16_ohm_m2": 27.8, "lowest_plasma_frequency_eV": 0.2, "highest_plasma_frequency_eV": 3.07, "resistivity_times_mean_free_path_along_best_axis_1e-16_ohm_m2": 18.6, "resistivity_times_mean_free_path_along_worst_axis_1e-16_ohm_m2": null, "spin_polarisation_of_current_percent": -94}, "ground_state": {"method": "r²SCAN", "program": "dft", "energy_above_hull_meV_per_atom": 59, "magnetic_order": "ferromagnetic", "kind_of_order_is_decided_in_this_method": false}, "notes_on_the_results": {"notes": ["The plasma frequency is 3.07 eV in the ab plane and 0.20 along c, with a root mean square of 2.51.", "The resistivity times λ is 18.6 × 10⁻¹⁶ Ω m² in the ab plane and 3400 along c, with a harmonic mean of 27.8. A product of over 999 isn't given as a value, since it is only rough, and the k-mesh's noise can make it far too low.", "The mean plasma frequency is 0.42 eV for the majority spin and 2.48 eV for the minority spin, which add in squares. In these sums the two spins have 0.04 and 0.27 states per eV and atom, with root-mean-square velocities of 1.53 and 3.59 × 10⁵ m/s. With one relaxation time, the current's spin polarisation is 94%, in favour of the minority spin.", "The remaining notes are on the crystal's structure and ground state.", "The magnetic order is undecided, since the lowest states are too close to rank with confidence.", "Spin–orbit coupling takes the ground state's density of states at the Fermi level from 0.31 to 0.37 per eV per atom.", "Spin–orbit coupling takes the ground state's largest spin moment from 0.42 to 0.19 μB."]}, "run_times": {"this_property": ["r²SCAN single point with band energies, 5 runs (7 atoms, 1,600 k-points, spin-polarised): from 17 s (bands at 87 k-points) to 31 s (bands at 525 k-points) on 16 vCPUs (AMD EPYC), summing to 2.0 min.", "BoltzTraP2, band interpolation and Boltzmann transport, 3 runs (7 atoms, 8 bands): from 4 s (210 irreducible k-points) to 7 s (525 irreducible k-points) on 4 vCPUs (AMD EPYC), summing to 16 s.", "Together these used 34 vCPU-minutes."]}}